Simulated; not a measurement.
{"formula": "YbTl", "space_group": "Pm-3m", "property": "surface energy and work function", "of": {"face": "(1 0 0)", "terminations": ["Yb, with Tl at 1.90 Å beneath it as cut", "Tl, with Yb at 1.90 Å beneath it as cut"]}, "method": {"name": "r²SCAN on a slab", "program": "dft", "known_error": "In our r²SCAN tests, work functions were 0.2 eV too low on average and up to 0.7 (37 faces of 16 crystals), and five elements' mean surface energies within 21% of measurement; compounds' are untested."}, "notes": ["The surface stress is rough: in our test on one face of a metal, it went from 0.8 to 1.9 N/m with the mesh and the thickness.", "The cut breaks 27.7 Yb–Tl (3.29 Å), 6.9 Tl–Tl (3.80 Å) and 6.9 Yb–Yb (3.80 Å) bonds per nm², for the two new faces together.", "The slab's two sides differ, so its energy and stress are their means, and any pair of numbers is in the order of the terminations.", "The slab is bare and stoichiometric. A learned potential (PET-OMat) chose its cut and starting positions, from which r²SCAN relaxed it, with its middle held. A reconstruction may have been missed, and no other thickness was tried.", "The values leave out spin–orbit coupling.", "The remaining notes are on the crystal's structure and ground state.", "r²SCAN binds trivalent Yb too weakly, by about 0.6 eV for each Yb atom beyond its usual error, and divalent YbCl₂ by 0.4, in our tests against measurement. It also puts Yb's filled 4f levels too high, which narrows the gap of a compound of divalent Yb or closes it."], "caution": "The crystal's structure or ground state is in some doubt; see the notes after the results.", "structure": {"cell": {"a": 3.8}, "sites": [["Yb", "1a", 0, 0, 0], ["Tl", "1b", 0.5, 0.5, 0.5]], "relaxed_in": "r²SCAN", "starting_structure": "a measured one from the Crystallography Open Database", "slab": {"atoms": 8, "thickness_A": 15.2, "surface_cell": {"a": 3.8, "b": 3.8, "gamma": 90.0}}}, "values": {"mean_surface_energy_J_per_m2": 0.96, "work_function_eV": [2.83, 3.99], "mean_tensile_surface_stress_averaged_over_directions_N_per_m": 0.3, "outer_atoms_move_out_from_slab_middle_A": [{"Yb": -0.09}, {"Tl": -0.08}]}, "ground_state": {"method": "r²SCAN", "program": "dft", "energy_above_hull_meV_per_atom": 0, "magnetic_order": "none"}, "notes_on_the_results": {"notes": ["Another cut of this face gives 1.05 J/m².", "The remaining notes are on the crystal's structure and ground state.", "Spin–orbit coupling takes the ground state's density of states at the Fermi level from 0.71 to 1.44 per eV per atom. So large a change may come from a sharp peak, and is then unreliable."]}, "run_times": {"this_property": ["The learned potential PET-OMat, first guess at the structure, which DFT may not use (2 atoms): 8 s on 4 vCPUs (AMD EPYC).", "The learned potential PET-OMat, screening and relaxations of candidate slabs, 3 runs (at most 112 atoms): from 20 s (1 face) to 62 s (8 faces) on 16 vCPUs (AMD EPYC), summing to 1.8 min.", "r²SCAN relaxation in a fixed cell, 4 runs (cell with vacuum): from 10 s (12 atoms, 70 k-points, 4 steps) to 35 s (28 atoms, 28 k-points, 5 steps) on 16 vCPUs, summing to 76 s.", "r²SCAN relaxation in a fixed cell (8 atoms, 100 k-points, cell with vacuum, 4 steps): 47 s on 4 vCPUs (Intel Xeon).", "r²SCAN single point, 4 runs (cell with vacuum): from 13 s (12 atoms, 165 k-points) to 37 s (28 atoms, 66 k-points) on 16 vCPUs (AMD EPYC), summing to 99 s.", "r²SCAN single point, 6 runs: from 17 s (2 atoms, 4,050 k-points) to 1.9 min (4 atoms, 1,980 k-points) on 4 vCPUs (Intel Xeon), summing to 5.3 min.", "Together these used 1.7 vCPU-hours.", "These runs were for 5 cuts of its faces together."]}}